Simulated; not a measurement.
{"formula": "SrMg3(CO3)4", "space_group": "R32", "property": "spin–orbit splittings at the band edges", "method": {"name": "r²SCAN with spin–orbit coupling", "program": "dft", "known_error": "In our tests on 11 semiconductors with no atom heavier than tellurium, r²SCAN's split-off energies were typically 5% under the measured ones (in Carrier and Wei, arXiv:cond-mat/0403409), while its gaps are usually too narrow, and its spin splittings have had only one test against measurement (Sakano et al., arXiv:1205.3005)."}, "notes": ["The bands, and so the gap, were made self-consistent with spin–orbit coupling, with no atom moved.", "Coordinates of k are in the reciprocal axes of the conventional cell.", "The remaining notes are on the crystal's structure and ground state.", "The gap in r²SCAN is typically 20 to 30% too narrow, by our tests."], "values": {"r²SCAN_gap_without_the_coupling_eV": 5.62, "r²SCAN_gap_with_the_coupling_eV": 5.62, "valence_top_at": "Γ", "conduction_bottom_at": "near k = (0, 0.01, 0.72)", "valence_spin_splitting_meV": 0, "valence_spin_splitting_coefficient_α_eV_Å": "under 0.05", "conduction_spin_splitting_meV": 0}, "structure": {"cell": {"a": 9.576, "c": 7.902}, "sites": [["Sr", "3a", 0, 0, 0], ["Mg", "9d", 0.5466, 0, 0], ["C", "3b", 0, 0, 0.5], ["C", "9e", 0.4517, 0, 0.5], ["O", "9e", 0.5874, 0, 0.5], ["O", "9e", 0.8654, 0, 0.5], ["O", "18f", 0.0124, 0.2131, 0.1899]], "relaxed_in": "r²SCAN", "starting_structure": "a calculated one from the Alexandria database"}, "ground_state": {"method": "r²SCAN", "program": "dft", "energy_above_hull_meV_per_atom": 13, "magnetic_order": "none"}, "notes_on_the_results": {"notes": ["Without the coupling, neither edge is a threefold level that lies clear of the other bands, so no split-off energy is given.", "Spins at the valence edge: the band's two branches lie within 1 meV of each other. Near Γ they have no splitting that is linear in k, or one with a coefficient under 0.05 eV Å. The fit gives about 0.006, which is too small to be resolved here.", "Spins at the conduction edge: the band's two branches lie within 1 meV of each other. The edge is a valley away from the k-points at which time reversal makes them meet, so it has no linear coefficient."]}, "run_times": {"this_property": ["r²SCAN+SOC single point with band energies (20 atoms, 54 k-points, with a search for the band edges over many further k-points): 33 s on 16 vCPUs (AMD EPYC)."]}}